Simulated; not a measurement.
{"material": "R-3m PdCoO₂(0001) on P6/mmm SrAg₅(0001)", "family": "joints between two conductors", "design": {"substrate": "SrAg5", "film": "PdCoO2", "fit": 1}, "method": "One abrupt interface between two stoichiometric slabs in vacuum, at 0 K, with the film strained to the substrate. Indices are on the axes of each space group's standard setting. Each crystal was relaxed beforehand in r²SCAN+rVV10 in VASP. The learned potential PET-MAD ranked its faces and endings, and with D3 chose the arrangement, and but for magnetic metals and some other magnets set the film's thinning and inner displacements and each slab's far face, which DFT holds as they are. r²SCAN+rVV10 in our DFT code (PAW, 480 eV, dipole correction) relaxed up to 6 Å on each side of the interface, and the same atoms of each slab alone, for up to three pairs of endings. The values are those of the pair with the highest work of separation less the cost of its two cuts, which is the potential's less what the bare slabs gain in DFT.", "check_against_measurements": {"summary": "The works were compared with published values for 30 pairs. The 6 pairs of solid elements, whose values rest on estimated surface energies, were 0.27 J/m² off (root mean square), but the 24 of a metal on a carbide, nitride or boride, mostly measured as liquid drops and then raised by 28% (the median by which the solid metals' calculated surface energies exceed their liquids' measured surface tensions), were 1.3 J/m² too high on average, and their differences hardly beat predicting none (1.15 against 1.26 J/m²). The work functions of 41 faces, nearly all of elements, were 0.31 eV off, and 0.11 eV too low on average. Works between other compounds, and the distance, are unchecked. About a fifth of the library was added after this comparison: most of its magnets, ordered alloys and semimetals, every crystal of over 24 atoms, and those with Pr, Nd or a noble gas.", "properties": {"work of separation": {"bar": "missed, with an error in a change of 1.18 J/m², against a bar of 0.45 and 1.44 for predicting no change", "least_change_taken_as_resolved": "1.45 J/m²"}, "contact potential": {"bar": "missed, with an error in a change of 0.41 eV, against a bar of 0.30 and 0.82 for predicting no change", "least_change_taken_as_resolved": "0.45 eV"}}}, "warnings": ["Nothing tests how far the two crystals would react in time, or whether this interface could be grown. Other faces, endings or oxygen contents can give very different values."], "substrate": {"formula": "SrAg5", "space_group": "P6/mmm", "lattice_lengths_A": [5.697, 5.697, 4.548], "face": "(0001)", "cells_in_the_ending": 1, "outer_planes_before_relaxing": "SrAg₂, Ag₃ at 2.3 Å", "on_the_relaxed_bare_face": "each element's outermost atom lies at a depth of 0.0 Å for Ag and 0.3 Å for Sr", "bare_work_function_eV": 3.68}, "film": {"formula": "PdCoO2", "space_group": "R-3m", "lattice_lengths_A": [2.817, 2.817, 17.74], "face": "(0001)", "cells_in_the_ending": 1, "outer_planes_before_relaxing": "O, Co at 1.0 Å, O at 1.9 Å", "on_the_relaxed_bare_face": "each element's outermost atom lies at a depth of 0.0 Å for O, 0.9 Å for Co and 3.8 Å for Pd", "note": "The lattice lengths are the unstrained crystal's, and the bare levels the strained film's.", "bare_work_function_eV": 7.87}, "fit": "4 cells of PdCoO₂(0001) on 1 of SrAg₅(0001), with [11-20] along [11-20], in 28.1 Å² and 50 atoms; the film is strained by +1.1% and +1.1% in the plane and −0.2% along its normal", "values": {"work_of_separation_J_per_m2": 3.63, "shortest_distance_across_A": 2.14, "contact_potential_eV": 4.19}, "standard_errors": {}, "definitions": {"work_of_separation_J_per_m2": "The energy to part the interface into two relaxed slabs, with the film still strained.", "shortest_distance_across_A": "The shortest distance between an atom of the substrate and one of the film.", "contact_potential_eV": "The film's work function less the substrate's, on the bare faces that join."}, "search": ["the learned potential PET-MAD, with D3's dispersion, relaxed 32 placings of 4 pairs of endings, and has a work of separation of 3.41 J/m² for this one", "SrAg₅ ends, before relaxing and in one cell of its face, in SrAg₂, Ag₃ at 2.3 Å", "PdCoO₂ ends, before relaxing and in one cell of its face, in O, Co at 1.0 Å, O at 1.9 Å"], "other_endings": ["in the same DFT with PdCoO₂ ending in Pd, O at 2.0 Å, Co at 3.0 Å, which ranks 0.41 J/m² behind: contact potential +0.76 eV and work of separation 3.19 J/m², with a bare work function of 4.44 eV for PdCoO₂ and Pd–Sr nearest across (its joined cell's furthest atom, of Sr, moved 0.25 Å)", "in the same DFT with SrAg₅ ending in Ag₃, SrAg₂ at 2.3 Å and PdCoO₂ ending in Pd, O at 2.0 Å, Co at 3.0 Å, which ranks 0.43 J/m² behind: contact potential +0.27 eV and work of separation 3.17 J/m², with a bare work function of 4.18 eV for SrAg₅, a bare work function of 4.44 eV for PdCoO₂ and Pd–Ag nearest across (its joined cell's furthest atom, of Sr, moved 0.45 Å)"], "bonding": "shortest distance across 2.14 Å (O–Ag, the film's atom first); contacts within 1.17 times their covalent radii and 0.7 Å of both atoms' shortest: O–Ag 3.6 per nm² at 2.14 Å, O–Sr 10.7 per nm² at 2.44–2.45 Å, Co–Ag 3.6 per nm² at 2.95 Å", "structure": {"cell_A": [[5.697, 0.0, 0.0], [-2.848, 4.934, 0.0], [0.0, 0.0, 38.4]], "symbols": "Ag Ag Ag Sr Ag Ag Ag Ag Ag Sr Ag Ag Ag Ag Ag Sr Ag Ag Pd O Co O Pd O Co O Pd O Co O Pd O Co O Pd O Co O Pd O Co O Pd O Co O Pd O Co O", "substrate_atoms": 18, "positions_from_the_learned_potential_A": [[4.27, 2.47, 7.64], [2.84, 0.0, 7.64], [1.42, 2.47, 7.64], [0.0, 0.0, 9.78], [0.0, 3.29, 9.9], [2.85, 1.65, 9.9], [-1.42, 2.47, 12.15], [-0.0, 4.93, 12.15], [1.42, 2.47, 12.15], [0.0, 0.0, 14.39], [-0.0, 3.29, 14.43], [2.85, 1.65, 14.44], [-1.41, 2.47, 16.71], [0.0, 4.92, 16.71], [1.41, 2.47, 16.71], [2.85, 4.93, 19.12], [0.0, 3.29, 19.0], [2.84, 1.64, 18.86], [2.85, 3.28, 30.76], [2.84, 3.27, 28.7], [-0.01, 1.63, 27.78], [1.42, 2.45, 26.83], [1.42, 2.45, 24.84], [1.41, 2.46, 22.85], [-0.01, 3.28, 21.91], [-0.01, 1.63, 20.92], [0.0, 3.28, 30.76], [-0.01, 3.27, 28.7], [2.84, 1.63, 27.78], [4.26, 2.45, 26.83], [4.26, 2.45, 24.84], [4.27, 2.46, 22.85], [2.84, 3.27, 21.92], [2.84, 1.63, 20.98], [4.28, 0.82, 30.76], [4.26, 0.8, 28.7], [-1.43, 4.09, 27.78], [-0.01, 4.92, 26.83], [-0.01, 4.92, 24.84], [-0.01, 4.92, 22.85], [1.42, 0.81, 21.92], [-1.43, 4.1, 20.92], [1.43, 0.82, 30.76], [1.42, 0.8, 28.7], [1.41, 4.09, 27.78], [2.84, 4.92, 26.83], [2.84, 4.92, 24.84], [2.84, 4.92, 22.85], [4.26, 0.81, 21.92], [1.42, 4.1, 20.92]], "relaxed_positions_A": [[4.27, 2.47, 7.64], [2.84, 0.0, 7.64], [1.42, 2.47, 7.64], [0.0, 0.0, 9.78], [0.0, 3.29, 9.9], [2.85, 1.65, 9.9], [-1.42, 2.47, 12.15], [0.0, 4.93, 12.15], [1.42, 2.47, 12.15], [0.0, -0.0, 14.43], [0.0, 3.28, 14.42], [2.84, 1.65, 14.45], [-1.41, 2.47, 16.71], [0.0, 4.91, 16.71], [1.41, 2.47, 16.7], [2.85, 4.92, 19.16], [-0.0, 3.28, 19.01], [2.86, 1.63, 18.88], [2.85, 3.29, 30.81], [2.84, 3.28, 28.75], [-0.01, 1.64, 27.82], [1.41, 2.46, 26.88], [1.41, 2.46, 24.89], [1.41, 2.46, 22.9], [-0.01, 3.28, 21.96], [-0.01, 1.64, 20.97], [0.0, 3.29, 30.81], [-0.01, 3.28, 28.75], [2.84, 1.64, 27.82], [4.26, 2.46, 26.88], [4.27, 2.46, 24.89], [4.27, 2.46, 22.9], [2.84, 3.28, 21.96], [2.84, 1.64, 21.02], [4.27, 0.83, 30.81], [4.26, 0.82, 28.75], [-1.44, 4.11, 27.82], [-0.01, 4.93, 26.88], [-0.01, 4.92, 24.89], [-0.01, 4.92, 22.9], [1.42, 0.82, 21.96], [-1.43, 4.1, 20.97], [1.43, 0.83, 30.81], [1.41, 0.82, 28.75], [1.41, 4.11, 27.82], [2.84, 4.93, 26.88], [2.84, 4.93, 24.89], [2.84, 4.93, 22.9], [4.26, 0.82, 21.96], [1.41, 4.1, 20.97]], "largest_force_eV_per_A": 0.036}, "run_times": ["structure search with the learned potential PET-MAD and D3 (50 atoms): 107 s on 16 vCPUs (AMD EPYC).", "r²SCAN+rVV10 relaxation of a slab in our DFT code, 7 runs (18 to 50 atoms): 23 to 396 s each on 16 vCPUs (Intel Xeon).", "r²SCAN+rVV10 single point of a slab in our DFT code, 7 runs (18 to 50 atoms): 57 to 368 s each on 16 vCPUs (Intel Xeon)."]}